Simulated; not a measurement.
{"material": "amorphous Hf₇₄La₂₆ oxynitride with 41% N", "family": "amorphous high-κ oxides", "design": {"base": "Hf", "second": "La", "second_percent": 26, "third": null, "third_percent": 0, "fourth": null, "fourth_percent": 0, "nitrogen": 41}, "nominal_atomic_percent": {"Hf": 29.0, "La": 10.19, "N": 24.93, "O": 35.88}, "method": "One cell of this glass, which learned potentials quenched from the melt and DFT then relaxed. One cell's values scatter about the glass's. Springs kept the hot anions from pairing. So fast a quench leaves more disorder than a real glass has, and the composition may really crystallise or unmix. VASP then calculated the cells in r²SCAN+rVV10 at one k-point, without spin. A cell counts as relaxed if no force is over 0.15 eV/Å. A learned potential proposes how the ions follow a strain or a field, and directions in which it slides are pinned. That can leave one cell's modulus a fifth too high. The moduli are Voigt's averages, an upper bound. Neighbours are counted within 1.32 times the cation's usual distance to its three nearest anions, and their means are over the cations. The mean bond length averages each kind of bond's median. The formation energy is from the elements' crystals and molecules, whose runs had their own cutoff and k-meshes, with no correction. The electrons' responses are plain r²SCAN's. The spectrum is of independent electrons on a finer mesh, with the empty bands raised by HSE06's shift. Tauc's line is fitted where α is 30,000 to 200,000 per cm, and no gap is given where it ends well below the cells' lowest transitions. The index is at 633 nm, from ε∞ in a finite field, with that spectrum's dispersion.", "check_against_measurements": {"summary": "Against measurements on dense films and bulk glasses of oxides and oxynitrides, this method's mean error, and its root-mean-square error in a change, were: density 1% low and 5% (45 cases); Young's modulus 18% low and 21% (29 cases); index 1% high and 3% (34 cases); dielectric constant κ 3% low and 37% (76 cases); Tauc gap 13% low and 23% (31 cases, and 1 with no value). Over amorphous materials of all sorts, they were 1% high and 2% for 50 bond lengths, and 1% high and 13% for 53 coordination numbers. No formation energy or thermal conductivity was compared.", "properties": {"density": {"bar": "met", "least_change_taken_as_resolved": "12%"}, "Young's modulus": {"bar": "missed, with an error in a change of 21% (23% among films), against a bar of 11% and 64% for predicting no change", "least_change_taken_as_resolved": "26%"}, "refractive index": {"bar": "missed, with an error in a change of 4.1% among films, against a bar of 3.5% and 19% for predicting no change", "least_change_taken_as_resolved": "7%"}, "dielectric constant κ": {"bar": "missed, with an error in a change of 37% (45% among films), against a bar of 15% and 90% for predicting no change", "least_change_taken_as_resolved": "57%"}, "Tauc gap": {"bar": "missed, with an error in a change of 23%, against a bar of 9% and 39% for predicting no change", "least_change_taken_as_resolved": "26%"}, "mean bond length": {"bar": "missed, with an error in a change of 2.7% among films, against a bar of 2% and 22% for predicting no change", "least_change_taken_as_resolved": "4%"}, "mean coordination number": {"bar": "missed, with an error in a change of 13% (15% among films), against a bar of 10% and 69% for predicting no change", "least_change_taken_as_resolved": "17%"}}}, "doubts": [], "atoms_in_the_cell": {"Hf": 30, "La": 10, "N": 26, "O": 36}, "density_g_per_cm3": 8.725, "youngs_modulus_gpa": 135.125, "mean_coordination": 5.875, "mean_bond_length_angstrom": 2.214, "formation_energy_ev_per_atom": -2.889, "static_dielectric_constant": 23.196, "refractive_index": 2.354, "tauc_gap_ev": 3.353, "bulk_modulus_gpa": 132.297, "shear_modulus_gpa": 50.808, "electronic_dielectric_constant": 5.226, "hse06_gap_between_levels_at_gamma_ev": 3.021, "failures": [], "structure_from_the_learned_potential": {"cubic_cell_side_angstrom": 11.369, "positions_angstrom": {"Hf": [[2.465, 10.917, 3.653], [8.153, 0.622, 1.431], [10.594, 8.417, 9.163], [2.482, 5.329, 5.487], [6.14, 9.545, 6.22], [9.543, 3.621, 0.76], [5.525, 0.371, 4.162], [4.004, 5.991, 0.037], [3.461, 0.328, 6.612], [11.205, 6.093, 6.649], [7.617, 10.302, 9.501], [8.695, 8.132, 6.288], [8.526, 8.978, 3.226], [5.169, 3.563, 5.469], [10.042, 5.544, 3.517], [1.956, 6.712, 9.102], [4.628, 9.079, 9.121], [1.199, 4.697, 0.532], [3.047, 8.409, 5.993], [7.703, 3.549, 3.312], [6.84, 1.627, 7.388], [2.55, 8.559, 0.2], [4.46, 0.786, 9.774], [10.422, 2.946, 6.58], [11.272, 10.119, 6.071], [8.945, 0.534, 4.925], [9.854, 5.193, 9.413], [10.192, 0.651, 9.528], [8.006, 4.918, 6.114], [1.765, 10.663, 9.224]], "La": [[5.538, 6.761, 3.405], [0.103, 10.881, 1.123], [5.384, 5.913, 8.019], [1.308, 7.591, 3.139], [7.576, 6.77, 0.21], [4.081, 2.688, 2.127], [1.044, 2.686, 3.958], [5.358, 9.96, 1.219], [1.689, 3.168, 8.653], [6.265, 3.416, 10.852]], "N": [[9.656, 4.656, 7.451], [6.502, 4.886, 4.511], [3.424, 7.002, 4.531], [0.001, 6.361, 8.795], [0.597, 5.77, 4.542], [6.619, 3.678, 7.028], [0.884, 3.93, 6.471], [1.121, 8.736, 9.991], [7.106, 8.452, 4.827], [8.477, 4.995, 2.084], [3.61, 10.299, 10.497], [2.358, 1.004, 5.163], [1.955, 9.561, 1.86], [2.891, 1.077, 8.559], [9.508, 9.871, 4.992], [9.287, 3.904, 4.656], [4.193, 0.192, 2.682], [2.592, 4.891, 10.15], [4.395, 10.236, 5.28], [3.75, 7.45, 9.847], [11.005, 4.076, 10.702], [1.96, 6.609, 0.86], [10.617, 8.313, 7.075], [1.494, 9.392, 4.988], [9.533, 10.057, 10.036], [2.105, 6.776, 7.052]], "O": [[5.596, 10.912, 8.324], [2.01, 3.315, 1.671], [9.192, 7.095, 9.998], [7.084, 8.227, 1.973], [5.934, 2.346, 3.816], [6.328, 8.82, 10.201], [5.808, 5.666, 10.317], [6.908, 11.307, 11.319], [4.432, 7.769, 1.117], [1.021, 0.697, 2.79], [0.041, 10.79, 8.067], [9.453, 6.474, 5.374], [4.928, 8.188, 7.215], [0.668, 0.492, 10.451], [7.508, 2.594, 1.314], [7.708, 9.34, 7.643], [7.041, 0.019, 5.737], [9.334, 10.41, 1.967], [5.002, 4.828, 1.389], [2.882, 9.844, 7.663], [10.835, 0.922, 5.523], [3.35, 3.812, 4.306], [9.926, 7.57, 2.883], [7.454, 6.604, 7.126], [4.432, 1.969, 11.338], [3.947, 4.546, 6.786], [11.035, 4.356, 2.066], [10.889, 2.14, 8.349], [8.354, 4.504, 10.698], [8.799, 1.581, 3.222], [6.959, 10.947, 2.924], [8.215, 0.785, 8.82], [5.047, 1.558, 6.187], [5.829, 2.084, 9.082], [9.655, 1.44, 0.201], [8.613, 1.854, 6.421]]}}, "structure_relaxed_by_dft": {"cubic_cell_side_angstrom": 11.351, "positions_angstrom": {"Hf": [[2.445, 10.896, 3.628], [8.138, 0.623, 1.41], [10.569, 8.418, 9.148], [2.49, 5.313, 5.454], [6.136, 9.535, 6.249], [9.531, 3.604, 0.752], [5.547, 0.344, 4.143], [4.004, 5.973, 0.05], [3.449, 0.324, 6.6], [11.195, 6.05, 6.614], [7.616, 10.275, 9.483], [8.697, 8.117, 6.248], [8.509, 9.005, 3.2], [5.136, 3.524, 5.469], [10.008, 5.544, 3.5], [1.942, 6.695, 9.09], [4.617, 9.051, 9.112], [1.192, 4.699, 0.546], [3.04, 8.394, 5.989], [7.671, 3.554, 3.299], [6.827, 1.606, 7.376], [2.536, 8.533, 0.211], [4.477, 0.771, 9.784], [10.409, 2.916, 6.592], [11.268, 10.1, 6.065], [8.938, 0.557, 4.912], [9.845, 5.19, 9.393], [10.175, 0.67, 9.535], [7.981, 4.897, 6.118], [1.752, 10.658, 9.204]], "La": [[5.543, 6.756, 3.415], [0.11, 10.868, 1.095], [5.338, 5.885, 7.992], [1.266, 7.597, 3.154], [7.562, 6.753, 0.213], [4.06, 2.665, 2.129], [0.992, 2.695, 3.942], [5.356, 9.919, 1.208], [1.703, 3.16, 8.663], [6.261, 3.414, 10.828]], "N": [[9.641, 4.649, 7.431], [6.47, 4.855, 4.512], [3.415, 6.991, 4.516], [11.342, 6.371, 8.755], [0.601, 5.711, 4.5], [6.579, 3.673, 7.026], [0.862, 3.954, 6.475], [1.111, 8.74, 10.001], [7.102, 8.453, 4.818], [8.436, 5.015, 2.078], [3.621, 10.269, 10.491], [2.328, 0.997, 5.159], [1.95, 9.557, 1.867], [2.907, 1.059, 8.556], [9.5, 9.877, 4.982], [9.267, 3.888, 4.624], [4.203, 0.182, 2.673], [2.581, 4.89, 10.154], [4.396, 10.216, 5.284], [3.739, 7.428, 9.844], [10.993, 4.065, 10.684], [1.953, 6.612, 0.881], [10.617, 8.328, 7.047], [1.495, 9.369, 4.954], [9.532, 10.061, 10.059], [2.123, 6.76, 7.036]], "O": [[5.615, 10.868, 8.293], [1.993, 3.321, 1.689], [9.194, 7.099, 10.018], [7.072, 8.221, 1.968], [5.916, 2.318, 3.817], [6.317, 8.808, 10.197], [5.792, 5.651, 10.277], [6.875, 11.303, 11.282], [4.434, 7.718, 1.131], [1.023, 0.712, 2.771], [0.036, 10.794, 8.06], [9.464, 6.446, 5.374], [4.913, 8.167, 7.205], [0.687, 0.525, 10.431], [7.492, 2.587, 1.308], [7.734, 9.306, 7.641], [7.047, 0.015, 5.736], [9.338, 10.403, 1.94], [5.021, 4.769, 1.354], [2.86, 9.822, 7.651], [10.809, 0.964, 5.513], [3.357, 3.8, 4.296], [9.904, 7.581, 2.892], [7.421, 6.594, 7.092], [4.404, 1.987, 11.31], [3.904, 4.493, 6.795], [10.999, 4.374, 2.037], [10.869, 2.164, 8.366], [8.355, 4.493, 10.679], [8.789, 1.578, 3.196], [6.971, 10.908, 2.901], [8.219, 0.776, 8.794], [5.045, 1.536, 6.17], [5.841, 2.063, 9.075], [9.643, 1.459, 0.19], [8.579, 1.888, 6.402]]}}, "run_times": ["melt and quench on the learned potential PET-MAD-S 1.6 (with VASP's single points, to correct its pressure), 6 runs (97 to 102 atoms): 8,433 to 13,407 s each on 4 vCPUs (AMD EPYC).", "r²SCAN+rVV10 relaxation in VASP, 6 runs (97 to 102 atoms): 774 to 1,527 s each on 16 vCPUs (AMD EPYC, Intel Xeon).", "r²SCAN response to a field in VASP, 4 runs (97 to 102 atoms): 2,875 to 5,791 s each on 16 vCPUs (AMD EPYC, Intel Xeon).", "r²SCAN+rVV10 force constants in VASP, 4 runs (97 to 102 atoms): 816 to 2,062 s each on 16 vCPUs (AMD EPYC, Intel Xeon).", "r²SCAN+rVV10 elastic constants in VASP, 6 runs (97 to 102 atoms): 1,285 to 3,997 s each on 16 vCPUs (AMD EPYC, Intel Xeon).", "HSE06 levels in VASP, 4 runs (97 to 102 atoms): 435 to 543 s each on 16 vCPUs (AMD EPYC).", "r²SCAN optical spectrum in VASP, 4 runs (97 to 102 atoms): 816 to 1,554 s each on 16 vCPUs (AMD EPYC, Intel Xeon).", "a step, with no result: 4,953 s on 16 vCPUs (AMD EPYC)."]}